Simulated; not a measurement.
{"formula": "Pd6Cu2Zn", "space_group": "C2/m", "property": "optical response and colour of a metal", "method": {"name": "r²SCAN", "program": "dft", "known_error": "In our tests on 21 metals, its reflectance near 633 nm missed the measured one by 4 percentage points in the median, but by 19 to 28 in copper, TiN and AuAl₂, and in an earlier test by 38 in VN."}, "notes": ["The spectrum is that of independent particles, without local fields or spin–orbit coupling. The free electrons' damping isn't calculated, but taken as 0.1 eV. The transitions between bands are smeared by 0.1 eV, and their lifetimes, which would smooth peaks and dips, are left out.", "A reflectance is a flat surface's at normal incidence, and the colour is that of its mirror reflection in daylight. They and ε are means over polarisations. The film is free-standing and has that mean ε, and the sunlight is AM1.5G. The sphere is far smaller than the wavelength, and a value for a range is a mean over photon energy.", "r²SCAN puts the filled d bands of Cu too high, so any transitions from them begin too low, in a true metal by some tenths of an eV.", "The lowest plasmon is taken as the first energy at which ε₁ rises through zero with an ε₂ under 2, or under 5 if that zero is sharp."], "values": {"unscreened_plasma_energy_of_free_electrons_eV": 4.19, "least_unscreened_plasma_energy_over_polarisations_eV": 3.75, "polarisation_of_plasmon_and_onset": "in the direction in which the crystal conducts best", "lowest_plasmon_eV": null, "interband_onset_eV": null, "reflectance_percent": {"450 nm": 61, "550 nm": 64, "633 nm": 67, "650 nm": 67}, "permittivity_at_633_nm": {"ε1": -11, "ε2": 19}, "interband_ε2": {"0.5 eV": 122, "0.75 eV": 63, "1 eV": 43, "1.25 eV": 37, "1.5 eV": 28, "2 eV": 18, "3 eV": 9.6, "5 eV": 5.3}, "plasmonic_quality_−ε1/ε2_at_633_nm": 0.61, "colour_CIELAB": {"L*": 84, "a*": 1, "b*": 3, "C*": 3}, "sunlight_absorbed_by_an_opaque_piece_percent": 31, "daylight_through_a_10_nm_film_percent": 24, "width_of_hyperbolic_range_eV": 0.0, "absorption_of_a_small_sphere_in_water_um2_per_um3": {"400 to 700 nm": 18, "700 to 1350 nm": 3.7}, "mean_interband_ε2_from_800_to_2500_nm": 52}, "structure": {"cell": {"a": 8.28, "b": 3.922, "c": 7.997, "beta": 103.62}, "sites": [["Pd", "4i", 0.0023, 0, 0.323], ["Pd", "4i", 0.3335, 0, 0.4443], ["Pd", "4i", 0.3381, 0, 0.1036], ["Cu", "4i", 0.3268, 0, 0.774], ["Zn", "2a", 0, 0, 0]], "relaxed_in": "r²SCAN", "starting_structure": "a calculated one from the Alexandria database"}, "ground_state": {"method": "r²SCAN", "program": "dft", "energy_above_hull_meV_per_atom": 25, "magnetic_order": "none"}, "notes_on_the_results": {"notes": ["The free electrons' plasma energy is 4.19 eV (4.5 along c, 4.2 along b and 3.7 perpendicular to the bc plane). The plasmon is given for light polarised in the direction in which the crystal conducts best. That polarisation's ε₁ first rises through zero at 7.43 eV, but with an ε₂ of 2.5 that is too damped to count as a plasmon. With such a loss a zero counts only if its width is under a fifth of its energy, and this one's width is 3.89 eV. That polarisation has no plasmon up to 24 eV.", "For light polarised in the direction in which the crystal conducts best, the ε₂ of the transitions between bands is already over 1 at 0.3 eV, the lowest energy that is looked at, so no onset is given.", "At 633 nm, depending on the polarisation, the reflectance runs from 64 to 70%, a contrast of 5 points by the unrounded values.", "The absorption of a small sphere of it in water has no strong, clear peak between 0.5 and 5 eV, but rises to 88 μm² per μm³ by 5 eV. The sphere's plasmon needs ε₁ near −3.5 and a small ε₂.", "The remaining notes are on the crystal's structure and ground state.", "Another structure of this formula, one from Alexandria in space group Fmmm, lies 16 meV per atom below the crystal."]}, "run_times": {"this_property": ["r²SCAN single point with independent-particle optics (9 atoms, 576 k-points, 144-point k-mesh for the optics, 150 bands, k·p interpolation between the k-points): 81 s on 16 vCPUs (Intel Xeon)."]}}